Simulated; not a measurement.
{"formula": "RbScGeSe3", "space_group": "P2_1/m", "property": "spin–orbit splittings at the band edges", "method": {"name": "r²SCAN with spin–orbit coupling", "program": "dft", "known_error": "In our tests on 11 semiconductors with no atom heavier than tellurium, r²SCAN's split-off energies were typically 5% under the measured ones (in Carrier and Wei, arXiv:cond-mat/0403409), while its gaps are usually too narrow, and its spin splittings have had only one test against measurement (Sakano et al., arXiv:1205.3005)."}, "notes": ["The bands, and so the gap, were made self-consistent with spin–orbit coupling, with no atom moved.", "The crystal has an inversion, which with time reversal keeps every level twofold, so no band's spins are split.", "Coordinates of k are in the reciprocal axes of the conventional cell.", "The remaining notes are on the crystal's structure and ground state.", "The gap in r²SCAN+rVV10 is typically 20 to 30% too narrow, by our tests."], "values": {"r²SCAN_gap_without_the_coupling_eV": 1.26, "r²SCAN_gap_with_the_coupling_eV": 1.24, "valence_top_at": "near k = (0, 0.06, 0)", "conduction_bottom_at": "Γ", "valence_spin_splitting_meV": 0, "valence_spin_splitting_coefficient_α_eV_Å": 0, "conduction_spin_splitting_meV": 0, "conduction_spin_splitting_coefficient_α_eV_Å": 0}, "structure": {"cell": {"a": 8.657, "b": 3.894, "c": 10.788, "beta": 111.7}, "sites": [["Rb", "2e", 0.2246, 0.25, 0.2715], ["Sc", "2e", 0.6282, 0.25, 0.1537], ["Ge", "2e", 0.1284, 0.25, 0.5581], ["Se", "2e", 0.1309, 0.25, 0.7846], ["Se", "2e", 0.6013, 0.25, 0.8998], ["Se", "2e", 0.6635, 0.25, 0.4185]], "relaxed_in": "r²SCAN+rVV10", "starting_structure": "a calculated one from the Open Quantum Materials Database"}, "ground_state": {"method": "r²SCAN+rVV10", "program": "dft", "energy_above_hull_meV_per_atom": 5, "magnetic_order": "none"}, "notes_on_the_results": {"notes": ["Without the coupling, neither edge is a threefold level that lies clear of the other bands, so no split-off energy is given."]}, "run_times": {"this_property": ["r²SCAN single point, 2 runs (12 atoms): 9 s (30 k-points) and 38 s (120 k-points) on 4 vCPUs (Intel Xeon).", "r²SCAN single point with band energies (12 atoms, 30 k-points, bands at 69 k-points): 19 s on 16 vCPUs (Intel Xeon).", "r²SCAN single point with band energies, 2 runs (12 atoms, 30 k-points): 17 s (bands at 24 k-points) and 33 s (bands at 26 k-points) on 4 vCPUs (Intel Xeon).", "r²SCAN+SOC single point with band energies (12 atoms, 30 k-points, with a search for the band edges over many further k-points): 35 s on 16 vCPUs (Intel Xeon).", "Together these used 21 vCPU-minutes."]}}